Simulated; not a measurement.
{"formula": "Li3NbO4", "space_group": "P2/c", "property": "infrared spectrum", "method": {"name": "r²SCAN, from the harmonic vibrations at Γ and the Born charges", "program": "dft", "known_error": "In our tests of r²SCAN on 200 measured infrared and Raman lines of 41 crystals, half of the frequencies were within 1.6% and nine in ten within 7%, soft ones worst, but no intensity was compared with a measurement."}, "notes": ["By symmetry, the optical modes are 10Ag + 14Bg, seen in Raman spectra alone; and 9Au + 12Bu, seen in infrared spectra alone.", "Only a few kinds of bond are examined in naming a mode's motion, so it may also stretch others.", "The lines are at their harmonic, transverse frequencies. Stability away from Γ wasn't calculated. Intensities are areas, averaged over directions and for a mole of the formula as it's written. A relative one has the largest as 100, and is null where symmetry forbids the line. Brackets give the direction of the field that is absorbed. Only the main shares of the kinetic energy are given.", "The remaining notes are on the crystal's structure and ground state.", "In a wide-gap oxide of Ti, V, Nb, Ta, Mo or W, the gap in r²SCAN is typically 0 to 15% below the measured edge of absorption, by our tests."], "values": {"infrared_active_lines": 21, "strongest_line_cm-1": 228, "its_intensity_km_per_mol": 1242, "total_intensity_km_per_mol": 6833, "highest_polar_longitudinal_frequency_cm-1": 830, "lines": [{"frequency_cm-1": 109, "symmetry": "Bg", "relative_intensity": null, "raman_active": true, "kinetic_energy": "Nb 82%"}, {"frequency_cm-1": 186, "symmetry": "Bu (⊥ b)", "relative_intensity": 8, "raman_active": false, "kinetic_energy": "Li 64%, O 26%"}, {"frequency_cm-1": 195, "symmetry": "Bu (⊥ b)", "relative_intensity": 8, "raman_active": false, "kinetic_energy": "Li 75%"}, {"frequency_cm-1": 201, "symmetry": "Ag", "relative_intensity": null, "raman_active": true, "kinetic_energy": "Nb 75%"}, {"frequency_cm-1": 215, "symmetry": "Bg", "relative_intensity": null, "raman_active": true, "kinetic_energy": "Li 46%, O 38%, Nb 16%"}, {"frequency_cm-1": 222, "symmetry": "Au (∥ b)", "relative_intensity": 29, "raman_active": false, "kinetic_energy": "Li 88%"}, {"frequency_cm-1": 228, "symmetry": "Bu (⊥ b)", "relative_intensity": 100, "raman_active": false, "kinetic_energy": "O 70%, Nb 16%"}, {"frequency_cm-1": 230, "symmetry": "Bg", "relative_intensity": null, "raman_active": true, "kinetic_energy": "O 57%, Nb 30%"}, {"frequency_cm-1": 237, "symmetry": "Bu (⊥ b)", "relative_intensity": 32, "raman_active": false, "kinetic_energy": "O 62%, Li 37%"}, {"frequency_cm-1": 245, "symmetry": "Ag", "relative_intensity": null, "raman_active": true, "kinetic_energy": "Li 89%"}, {"frequency_cm-1": 252, "symmetry": "Bg", "relative_intensity": null, "raman_active": true, "kinetic_energy": "Li 67%, Nb 25%"}, {"frequency_cm-1": 265, "symmetry": "Bu (⊥ b)", "relative_intensity": 24, "raman_active": false, "kinetic_energy": "Li 60%, O 25%"}, {"frequency_cm-1": 276, "symmetry": "Bg", "relative_intensity": null, "raman_active": true, "kinetic_energy": "Li 79%"}, {"frequency_cm-1": 278, "symmetry": "Au (∥ b)", "relative_intensity": 55, "raman_active": false, "kinetic_energy": "O 52%, Li 32%, Nb 16%"}, {"frequency_cm-1": 288, "symmetry": "Ag", "relative_intensity": null, "raman_active": true, "kinetic_energy": "O 86%"}, {"frequency_cm-1": 293, "symmetry": "Bg", "relative_intensity": null, "raman_active": true, "kinetic_energy": "O 91%"}, {"frequency_cm-1": 305, "symmetry": "Au (∥ b)", "relative_intensity": 15, "raman_active": false, "kinetic_energy": "O 90%"}, {"frequency_cm-1": 313, "symmetry": "Ag", "relative_intensity": null, "raman_active": true, "kinetic_energy": "O 84%, Li 16%"}, {"frequency_cm-1": 313, "symmetry": "Bu (⊥ b)", "relative_intensity": 17, "raman_active": false, "kinetic_energy": "O 64%, Li 33%"}, {"frequency_cm-1": 320, "symmetry": "Bg", "relative_intensity": null, "raman_active": true, "kinetic_energy": "Li 80%, O 16%"}, {"frequency_cm-1": 326, "symmetry": "Au (∥ b)", "relative_intensity": 14, "raman_active": false, "kinetic_energy": "Li 60%, O 40%"}, {"frequency_cm-1": 348, "symmetry": "Ag", "relative_intensity": null, "raman_active": true, "kinetic_energy": "Li 87%"}, {"frequency_cm-1": 353, "symmetry": "Bg", "relative_intensity": null, "raman_active": true, "kinetic_energy": "O 74%, Li 25%"}, {"frequency_cm-1": 369, "symmetry": "Bu (⊥ b)", "relative_intensity": 25, "raman_active": false, "kinetic_energy": "Li 75%, O 24%"}, {"frequency_cm-1": 390, "symmetry": "Bu (⊥ b)", "relative_intensity": 6, "raman_active": false, "kinetic_energy": "Li 72%, O 27%"}, {"frequency_cm-1": 391, "symmetry": "Bg", "relative_intensity": null, "raman_active": true, "kinetic_energy": "Li 81%, O 19%"}, {"frequency_cm-1": 402, "symmetry": "Ag", "relative_intensity": null, "raman_active": true, "kinetic_energy": "O 70%, Li 29%"}, {"frequency_cm-1": 411, "symmetry": "Bu (⊥ b)", "relative_intensity": 48, "raman_active": false, "kinetic_energy": "Li 70%, O 23%"}, {"frequency_cm-1": 414, "symmetry": "Au (∥ b)", "relative_intensity": 0, "raman_active": false, "kinetic_energy": "Li 54%, O 38%"}, {"frequency_cm-1": 437, "symmetry": "Bg", "relative_intensity": null, "raman_active": true, "kinetic_energy": "Li 86%"}, {"frequency_cm-1": 440, "symmetry": "Au (∥ b)", "relative_intensity": 0, "raman_active": false, "kinetic_energy": "O 92%"}, {"frequency_cm-1": 440, "symmetry": "Ag", "relative_intensity": null, "raman_active": true, "kinetic_energy": "O 53%, Li 43%"}, {"frequency_cm-1": 459, "symmetry": "Bg", "relative_intensity": null, "raman_active": true, "kinetic_energy": "O 50%, Li 42%"}, {"frequency_cm-1": 459, "symmetry": "Bu (⊥ b)", "relative_intensity": 15, "raman_active": false, "kinetic_energy": "O 58%, Li 41%"}, {"frequency_cm-1": 486, "symmetry": "Ag", "relative_intensity": null, "raman_active": true, "kinetic_energy": "O 92%", "motion": "stretches Nb–O"}, {"frequency_cm-1": 500, "symmetry": "Bg", "relative_intensity": null, "raman_active": true, "kinetic_energy": "O 51%, Li 43%"}, {"frequency_cm-1": 528, "symmetry": "Au (∥ b)", "relative_intensity": 8, "raman_active": false, "kinetic_energy": "O 74%, Li 24%"}, {"frequency_cm-1": 531, "symmetry": "Bu (⊥ b)", "relative_intensity": 56, "raman_active": false, "kinetic_energy": "O 68%, Li 19%", "motion": "stretches Nb–O"}, {"frequency_cm-1": 587, "symmetry": "Bg", "relative_intensity": null, "raman_active": true, "kinetic_energy": "O 90%", "motion": "stretches Nb–O"}, {"frequency_cm-1": 591, "symmetry": "Au (∥ b)", "relative_intensity": 42, "raman_active": false, "kinetic_energy": "O 71%, Li 16%", "motion": "stretches Nb–O"}, {"frequency_cm-1": 624, "symmetry": "Ag", "relative_intensity": null, "raman_active": true, "kinetic_energy": "O 91%", "motion": "stretches Nb–O"}, {"frequency_cm-1": 703, "symmetry": "Bu (⊥ b)", "relative_intensity": 35, "raman_active": false, "kinetic_energy": "O 67%, Nb 18%, Li 15%", "motion": "stretches Nb–O"}, {"frequency_cm-1": 708, "symmetry": "Bg", "relative_intensity": null, "raman_active": true, "kinetic_energy": "O 69%, Nb 17%", "motion": "stretches Nb–O"}, {"frequency_cm-1": 762, "symmetry": "Au (∥ b)", "relative_intensity": 12, "raman_active": false, "kinetic_energy": "O 99%", "motion": "stretches Nb–O"}, {"frequency_cm-1": 796, "symmetry": "Ag", "relative_intensity": null, "raman_active": true, "kinetic_energy": "O 90%", "motion": "stretches Nb–O"}]}, "structure": {"cell": {"a": 5.11, "b": 6.009, "c": 5.109, "beta": 108.78}, "sites": [["Li", "2e", 0, 0.0884, 0.25], ["Li", "2e", 0, 0.6283, 0.25], ["Li", "2f", 0.5, 0.8713, 0.25], ["Nb", "2f", 0.5, 0.3416, 0.25], ["O", "4g", 0.257, 0.136, 0.0172], ["O", "4g", 0.2749, 0.3901, 0.4976]], "relaxed_in": "r²SCAN", "starting_structure": "a calculated one from the Open Quantum Materials Database"}, "ground_state": {"method": "r²SCAN", "program": "dft", "energy_above_hull_meV_per_atom": 6, "magnetic_order": "none"}, "notes_on_the_results": {"notes": ["The Born charges, as means over directions and each element's atoms, are 1.14 for Li, 5.30 for Nb and −2.18 for O. A line's dipole needn't follow from the mean Born charges, since their principal values run from 0.50 to 1.57 for Li, from 4.02 to 6.74 for Nb and from −3.53 to −1.30 for O.", "The remaining notes are on the crystal's structure and ground state.", "The crystal lies 6 meV per atom above another structure of this formula, a measured one (COD 2009724) in space group I-43m."]}, "run_times": {"this_property": ["r²SCAN DFPT Γ-point phonons, permittivity and Born charges with their ground state (16 atoms, 60 k-points, further k-points of its own for the field's response): 24 s on 16 vCPUs (AMD EPYC)."]}}